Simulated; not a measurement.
{"formula": "FeRh4Ga3", "space_group": "P4/mmm", "property": "electric field gradients and quadrupole couplings", "method": {"name": "r²SCAN", "program": "dft", "known_error": "In our tests on 74 crystals, none a known magnet or with a U, 83 quadrupole couplings lay typically 10% from the measured ones, but small ones can be far off, and in four salts with nearly degenerate d orbitals Fe's Mössbauer splittings were mostly 1.6 to 3 times too large."}, "notes": ["The gradients are for atoms at rest. Vzz is the tensor's principal value of largest size. A coupling is the size of eQVzz/h, for the isotope's tabulated quadrupole moment Q (Stone, IAEA, INDC(NDS)-0833, 2021). A site's number counts its element's sites in the structure's order.", "The gradients are those of the magnetic state, whose order, uneven filling of the orbitals or slight distortion can give a site a gradient or an asymmetry that the structure's symmetry forbids. Where it makes a site's atoms differ, the largest is given. An NQR line leaves out the hyperfine field of that order, which would split it.", "The remaining notes are on the crystal's structure and ground state.", "r²SCAN can give a metal moments that are too large, or that the real one lacks, and can choose the wrong order."], "caution": "Some of these results are doubtful; see the notes after them.", "values": {"sites": {"Fe": {"Vzz_1e21_V_per_m2": 3.29, "asymmetry": 0.0}, "Rh": {"Vzz_1e21_V_per_m2": -1.76, "asymmetry": 0.04}, "Ga1": {"Vzz_1e21_V_per_m2": -2.16, "asymmetry": 0.0, "Vzz_axis": "along c", "isotope": "69Ga", "quadrupole_coupling_size_MHz": 8.95, "highest_NQR_line_MHz": 4.48}, "Ga2": {"Vzz_1e21_V_per_m2": 2.27, "asymmetry": 0.0, "Vzz_axis": "along c", "isotope": "69Ga", "quadrupole_coupling_size_MHz": 9.41, "highest_NQR_line_MHz": 4.7}, "Ga3": {"Vzz_1e21_V_per_m2": 0.12, "asymmetry": 0.0, "Vzz_axis": "along c", "isotope": "69Ga", "quadrupole_coupling_size_MHz": 0.516, "highest_NQR_line_MHz": 0.258}}}, "structure": {"cell": {"a": 4.24, "c": 5.987}, "sites": [["Fe", "1a", 0, 0, 0], ["Rh", "4i", 0, 0.5, 0.2509], ["Ga", "1b", 0, 0, 0.5], ["Ga", "1c", 0.5, 0.5, 0], ["Ga", "1d", 0.5, 0.5, 0.5]], "relaxed_in": "r²SCAN", "starting_structure": "a calculated one from the Alexandria database"}, "ground_state": {"method": "r²SCAN", "program": "dft", "energy_above_hull_meV_per_atom": 0, "magnetic_order": "antiferromagnetic"}, "notes_on_the_results": {"notes": ["At Ga3, a coarser mesh of k-points changes the gradient by 24%.", "By Löwdin's projections, Ga1's p orbital along the axis of Vzz holds 0.86 electrons, and the two across it 0.73 each on average; Ga2's p orbital along the axis of Vzz holds 0.70 electrons, and the two across it 0.83 each on average; Ga3's p orbital along the axis of Vzz holds 0.73 electrons, and the two across it 0.74 each on average. These counts move charge from anions to cations, so they compare only between sites with like neighbours, and to about 0.03 electron. In our tests an imbalance of under 0.2 electron followed the gradient poorly.", "At Fe and Rh, a coarser mesh of k-points may change the gradient by up to a quarter, or by 0.04 × 10²¹ V/m² where it is small."]}, "run_times": {"this_property": ["r²SCAN single point with electric field gradients, 2 runs (16 atoms, spin-polarised): 22 s (432 k-points) and 36 s (864 k-points) on 16 vCPUs (AMD EPYC).", "r²SCAN single point (16 atoms, 384 k-points, spin-polarised): 29 s on 16 vCPUs (AMD EPYC).", "Together these used 23 vCPU-minutes."]}}